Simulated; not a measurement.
{"material": "amorphous La₀.₉Sc₀.₁O₁.₅ on Ga₂AsP", "family": "amorphous insulators on silicon, germanium and other cubic channels", "design": {"channel": "Ga2AsP", "host": "La", "guest": "Sc", "share": 0.1, "nitrogen": 0}, "what": "one periodic stack of amorphous La₀.₉Sc₀.₁O₁.₅ and Ga₂AsP(001), with two interfaces", "formula": "Ga48La40Sc4As20O78P20", "method": "A stack is periodic, with two abrupt interfaces on Ga₂AsP(001), and has no native oxide, interlayer, hydrogen or fixed charge. Both of the channel's faces end in Ga. The insulator has just enough extra anions to take the electrons of the faces' cut bonds. The channel is an unstrained, ordered cell of eight atoms, and not a random alloy. The insulator was melted and quenched between the faces by the learned potential PET-MAD, with every mass set to 25 u, under restraints that keep the channel whole, its back bonds free of anions, the anions apart and the film unpolarised. Then r²SCAN relaxed it for up to about eight steps at one k-point, with the channel's inner planes held, and lined up the two sides by the potentials at their atoms. The insulator's edges are medians over 6 cells of the glass alone, which PET-MAD quenched and r²SCAN relaxed. They are from PBE0 with 1/ε∞ of exact exchange, in one snapshot of PET-MAD's zero-point and 300 K vibrations. The channel's edges are HSE06's at r²SCAN's lattice, with the valence edge raised as spin–orbit coupling raises r²SCAN's. The code is our DFT code, but for the channel's lattice and spin–orbit shift and the glass's ε∞, which are VASP's.", "check_against_measurements": {"summary": "This method failed its check, against internal photoemission from one group on 12 channels and photoemission from seven groups on silicon. Between channels, a change in the insulator's conduction edge over the channel's valence edge was 0.68 eV off (root mean square), where 0.5 was allowed and predicting no change gives 0.70. A change of insulator was 0.69 eV off for electrons, against 0.64, and 0.87 for holes, against 0.92. Without silica, both were about twice as far off as predicting no change. Against internal photoemission, the conduction edges of insulators other than silica lay 0.5 eV too low on silicon, on average, and 0.5 eV too high on germanium. Barriers for holes were 0.7 eV too high on average, and Al₂O₃'s and HfO₂'s on silicon 0.9 to 2.3 eV too high. Nine of the alloy channels weren't compared, SiGe among them. The channel's gap, which the barrier for electrons subtracts, is unchecked, as are the density, the permittivity and the bonds.", "properties": {}}, "caveats": ["The potential feels no long-range field, and it sets where the ions near the interface end up, and so the interface's dipole. Melting eight pairs again in r²SCAN moved their mean barriers by up to 0.7 eV, and the standard errors leave that out.", "A stack has a gap if r²SCAN gives it over 0.3 eV at its one k-point. The others are averaged in, and the mean is unsound if they are the majority.", "By our own rule, a cell is partly crystallised if its cations' strongest Bragg peak is over half a perfect crystal's. Glassy ones have 0.15 to 0.4 of it, and some lie between.", "The hybrid's gaps of these glasses can miss those of real films by about 2 eV either way. Silica's is 9.9 eV against a measured 8.9 (Afanas'ev and Stesmans, 2000)."], "this_stack": {"electron_barrier_ev": 1.258, "hole_barrier_ev": 1.919, "r2scan_gap_at_one_k_point_ev": 1.955}, "mean_of_all_stacks": {"electron_barrier_ev": 1.452, "hole_barrier_ev": 1.725, "percent_with_a_gap": 90.0}, "partly_crystallised": false, "strongest_bragg_peak_of_the_cations": 0.393, "mean_atom_of_the_channel_faces": {"bonds_to_insulator_anions": 2.0, "bonds_to_insulator_cations": 0.0, "bonds_along_the_face": 0.0, "share_with_under_four_bonds": 0.062}, "largest_force_left_ev_angstrom": 0.63, "quench_ps": 13.8, "structure_from_learned_potential": {"lattice_angstrom": [[11.115, 0.0, 0.0], [0.0, 11.115, 0.0], [0.0, 0.0, 33.198]], "sites_fractional": [["Ga", 0.9782, 0.9832, 0.4165], ["Ga", 0.2765, 0.2699, 0.4161], ["Ga", 0.0333, 0.5256, 0.4251], ["Ga", 0.2453, 0.7411, 0.4186], ["Ga", 0.4814, 0.9378, 0.4229], ["Ga", 0.7416, 0.2495, 0.4014], ["Ga", 0.5089, 0.4692, 0.424], ["Ga", 0.7519, 0.7776, 0.4181], ["P", 0.1309, 0.3822, 0.38], ["As", 0.383, 0.1127, 0.3801], ["P", 0.1236, 0.8742, 0.3784], ["As", 0.3856, 0.616, 0.3818], ["P", 0.6203, 0.3824, 0.3706], ["As", 0.883, 0.1232, 0.3711], ["P", 0.6182, 0.8702, 0.3737], ["As", 0.8762, 0.6248, 0.3829], ["Ga", 0.0132, 0.2585, 0.334], ["Ga", 0.246, 0.0011, 0.336], ["Ga", 0.0007, 0.747, 0.3364], ["Ga", 0.251, 0.503, 0.3361], ["Ga", 0.4991, 0.2423, 0.3339], ["Ga", 0.7404, 0.9986, 0.333], ["Ga", 0.5001, 0.7427, 0.3345], ["Ga", 0.7526, 0.5083, 0.3345], ["P", 0.125, 0.125, 0.293], ["As", 0.375, 0.375, 0.293], ["P", 0.125, 0.625, 0.293], ["As", 0.375, 0.875, 0.293], ["P", 0.625, 0.125, 0.293], ["As", 0.875, 0.375, 0.293], ["P", 0.625, 0.625, 0.293], ["As", 0.875, 0.875, 0.293], ["Ga", 0.0044, 0.0, 0.2511], ["Ga", 0.2456, 0.25, 0.2511], ["Ga", 0.0044, 0.5, 0.2511], ["Ga", 0.2456, 0.75, 0.2511], ["Ga", 0.5044, 0.0, 0.2511], ["Ga", 0.7456, 0.25, 0.2511], ["Ga", 0.5044, 0.5, 0.2511], ["Ga", 0.7456, 0.75, 0.2511], ["P", 0.125, 0.375, 0.2093], ["As", 0.375, 0.125, 0.2093], ["P", 0.125, 0.875, 0.2093], ["As", 0.375, 0.625, 0.2093], ["P", 0.625, 0.375, 0.2093], ["As", 0.875, 0.125, 0.2093], ["P", 0.625, 0.875, 0.2093], ["As", 0.875, 0.625, 0.2093], ["Ga", 0.0044, 0.25, 0.1674], ["Ga", 0.2456, 0.0, 0.1674], ["Ga", 0.0044, 0.75, 0.1674], ["Ga", 0.2456, 0.5, 0.1674], ["Ga", 0.5044, 0.25, 0.1674], ["Ga", 0.7456, 0.0, 0.1674], ["Ga", 0.5044, 0.75, 0.1674], ["Ga", 0.7456, 0.5, 0.1674], ["P", 0.125, 0.125, 0.1256], ["As", 0.375, 0.375, 0.1256], ["P", 0.125, 0.625, 0.1256], ["As", 0.375, 0.875, 0.1256], ["P", 0.625, 0.125, 0.1256], ["As", 0.875, 0.375, 0.1256], ["P", 0.625, 0.625, 0.1256], ["As", 0.875, 0.875, 0.1256], ["Ga", 0.0081, 0.9976, 0.0826], ["Ga", 0.2465, 0.2484, 0.0838], ["Ga", 0.9997, 0.507, 0.0833], ["Ga", 0.2449, 0.7489, 0.0847], ["Ga", 0.5023, 0.0035, 0.0835], ["Ga", 0.7515, 0.2479, 0.0823], ["Ga", 0.5063, 0.4995, 0.0842], ["Ga", 0.7477, 0.7476, 0.0834], ["P", 0.1281, 0.3821, 0.044], ["As", 0.3746, 0.1293, 0.039], ["P", 0.1264, 0.8662, 0.04], ["As", 0.3784, 0.6283, 0.0436], ["P", 0.6292, 0.3809, 0.0411], ["As", 0.8943, 0.1303, 0.0387], ["P", 0.6243, 0.8729, 0.043], ["As", 0.8817, 0.6379, 0.0371], ["Ga", 0.0063, 0.2914, 0.9964], ["Ga", 0.2642, 0.9728, 0.0009], ["Ga", 0.0335, 0.7379, 0.9896], ["Ga", 0.2395, 0.5151, 0.004], ["Ga", 0.53, 0.2406, 0.0004], ["Ga", 0.7403, 0.0099, 0.0067], ["Ga", 0.4815, 0.7719, 0.0021], ["Ga", 0.7681, 0.4896, 0.0005], ["O", 0.8377, 0.6034, 0.5245], ["La", 0.5383, 0.8932, 0.5363], ["O", 0.8363, 0.1703, 0.908], ["O", 0.6274, 0.1147, 0.8405], ["O", 0.907, 0.0584, 0.7209], ["O", 0.6315, 0.7617, 0.6263], ["O", 0.5184, 0.4595, 0.8022], ["O", 0.3991, 0.3567, 0.4407], ["O", 0.3452, 0.8578, 0.4451], ["O", 0.4029, 0.4762, 0.6367], ["O", 0.0794, 0.5986, 0.6173], ["O", 0.8916, 0.2036, 0.5312], ["O", 0.6293, 0.1799, 0.5253], ["La", 0.9839, 0.0378, 0.9371], ["Sc", 0.5476, 0.7592, 0.7438], ["La", 0.6783, 0.5544, 0.8303], ["O", 0.6306, 0.3513, 0.6534], ["O", 0.007, 0.8156, 0.5633], ["La", 0.1994, 0.4211, 0.6097], ["O", 0.2202, 0.096, 0.7177], ["O", 0.05, 0.9989, 0.8751], ["La", 0.0304, 0.7998, 0.8544], ["O", 0.3506, 0.1981, 0.7918], ["O", 0.9767, 0.7992, 0.9419], ["La", 0.4769, 0.8707, 0.6559], ["La", 0.1694, 0.5197, 0.9086], ["La", 0.7773, 0.0403, 0.4871], ["Sc", 0.7374, 0.7044, 0.6748], ["O", 0.6783, 0.1831, 0.7376], ["O", 0.5927, 0.9011, 0.8993], ["O", 0.7525, 0.9294, 0.5468], ["La", 0.1781, 0.0966, 0.8304], ["La", 0.3512, 0.5648, 0.6989], ["O", 0.1069, 0.0141, 0.6257], ["La", 0.4694, 0.1226, 0.738], ["O", 0.8721, 0.374, 0.9812], ["O", 0.5135, 0.0991, 0.6668], ["La", 0.9528, 0.0305, 0.575], ["O", 0.9763, 0.6843, 0.7992], ["La", 0.6977, 0.4065, 0.7237], ["O", 0.8589, 0.9558, 0.8013], ["La", 0.4781, 0.1891, 0.4846], ["O", 0.1731, 0.4414, 0.6914], ["La", 0.7486, 0.76, 0.9344], ["O", 0.7874, 0.5587, 0.6343], ["O", 0.3276, 0.1499, 0.8778], ["La", 0.2417, 0.8708, 0.7404], ["La", 0.3533, 0.5829, 0.8205], ["O", 0.9915, 0.4791, 0.8713], ["La", 0.8489, 0.1594, 0.7828], ["O", 0.8571, 0.1188, 0.6323], ["La", 0.98, 0.5254, 0.6774], ["Sc", 0.464, 0.2848, 0.654], ["O", 0.696, 0.8512, 0.7113], ["La", 0.7345, 0.0483, 0.6834], ["O", 0.6069, 0.4827, 0.4688], ["O", 0.3436, 0.4282, 0.8771], ["O", 0.3717, 0.0389, 0.5212], ["O", 0.3767, 0.6931, 0.7578], ["La", 0.0429, 0.1526, 0.6754], ["O", 0.1891, 0.0474, 0.959], ["O", 0.9825, 0.4477, 0.4711], ["O", 0.725, 0.5363, 0.9486], ["La", 0.9975, 0.4762, 0.8021], ["La", 0.5798, 0.548, 0.6087], ["O", 0.0751, 0.7801, 0.7101], ["La", 0.8113, 0.7442, 0.5826], ["O", 0.8346, 0.6141, 0.7189], ["O", 0.7828, 0.9595, 0.9553], ["O", 0.8003, 0.4021, 0.7881], ["O", 0.5629, 0.001, 0.4661], ["O", 0.6814, 0.4165, 0.5684], ["La", 0.513, 0.4897, 0.9269], ["O", 0.3084, 0.4437, 0.9595], ["O", 0.029, 0.3148, 0.6264], ["La", 0.7498, 0.3508, 0.5101], ["O", 0.069, 0.2745, 0.9445], ["La", 0.8486, 0.3731, 0.9107], ["O", 0.3066, 0.7599, 0.6697], ["O", 0.1327, 0.65, 0.4495], ["O", 0.8824, 0.7979, 0.6474], ["O", 0.0481, 0.2409, 0.7905], ["La", 0.098, 0.7964, 0.6388], ["La", 0.2209, 0.3028, 0.7471], ["La", 0.4119, 0.8047, 0.9066], ["O", 0.5654, 0.6336, 0.6984], ["O", 0.5078, 0.6446, 0.8721], ["O", 0.1302, 0.0953, 0.5414], ["O", 0.4546, 0.915, 0.731], ["La", 0.0425, 0.6102, 0.5217], ["O", 0.6403, 0.7371, 0.7932], ["La", 0.2027, 0.9944, 0.4837], ["O", 0.7079, 0.2218, 0.4526], ["La", 0.6456, 0.1035, 0.9159], ["O", 0.1341, 0.6131, 0.9741], ["O", 0.3336, 0.2501, 0.6124], ["La", 0.6865, 0.9013, 0.8342], ["La", 0.8134, 0.3293, 0.6188], ["O", 0.6323, 0.1194, 0.9874], ["O", 0.2039, 0.4762, 0.7859], ["O", 0.4198, 0.3205, 0.7109], ["La", 0.0729, 0.2756, 0.5034], ["O", 0.2286, 0.6921, 0.8756], ["O", 0.8534, 0.895, 0.4371], ["La", 0.2874, 0.0711, 0.5883], ["O", 0.0077, 0.0594, 0.465], ["O", 0.8055, 0.7598, 0.8697], ["La", 0.9013, 0.8099, 0.7481], ["O", 0.529, 0.7007, 0.9542], ["Sc", 0.6709, 0.6262, 0.4995], ["La", 0.4785, 0.2758, 0.8419], ["O", 0.2359, 0.1908, 0.464], ["O", 0.5, 0.2719, 0.9456], ["O", 0.1359, 0.4401, 0.5413], ["O", 0.662, 0.7597, 0.4637], ["O", 0.6485, 0.3996, 0.8792], ["O", 0.3756, 0.8748, 0.9753], ["O", 0.5871, 0.6881, 0.5468], ["La", 0.2839, 0.2256, 0.9389], ["O", 0.173, 0.9049, 0.8053], ["O", 0.4209, 0.9115, 0.5922], ["O", 0.8696, 0.3494, 0.6919]]}, "structure_after_r2scan": {"lattice_angstrom": [[11.115, 0.0, 0.0], [0.0, 11.115, 0.0], [0.0, 0.0, 33.198]], "sites_fractional": [["Ga", 0.9692, 0.9735, 0.4161], ["Ga", 0.267, 0.266, 0.4153], ["Ga", 0.029, 0.518, 0.4194], ["Ga", 0.2405, 0.7393, 0.4168], ["Ga", 0.5001, 0.888, 0.4324], ["Ga", 0.734, 0.2488, 0.4041], ["Ga", 0.4961, 0.464, 0.4238], ["Ga", 0.7453, 0.7728, 0.4129], ["P", 0.1298, 0.3801, 0.3769], ["As", 0.3798, 0.1168, 0.3793], ["P", 0.1201, 0.8737, 0.3774], ["As", 0.3833, 0.6156, 0.3811], ["P", 0.6175, 0.3822, 0.3713], ["As", 0.8783, 0.124, 0.3729], ["P", 0.6153, 0.8755, 0.3714], ["As", 0.8731, 0.6237, 0.3802], ["Ga", 0.0104, 0.2553, 0.334], ["Ga", 0.246, 0.0028, 0.3362], ["Ga", 0.0005, 0.7467, 0.3355], ["Ga", 0.2511, 0.5029, 0.3352], ["Ga", 0.4968, 0.2416, 0.3342], ["Ga", 0.7406, 0.0017, 0.3326], ["Ga", 0.4989, 0.7424, 0.3339], ["Ga", 0.7494, 0.5054, 0.334], ["P", 0.125, 0.125, 0.293], ["As", 0.375, 0.375, 0.293], ["P", 0.125, 0.625, 0.293], ["As", 0.375, 0.875, 0.293], ["P", 0.625, 0.125, 0.293], ["As", 0.875, 0.375, 0.293], ["P", 0.625, 0.625, 0.293], ["As", 0.875, 0.875, 0.293], ["Ga", 0.0044, 0.0, 0.2511], ["Ga", 0.2456, 0.25, 0.2511], ["Ga", 0.0044, 0.5, 0.2511], ["Ga", 0.2456, 0.75, 0.2511], ["Ga", 0.5044, 0.0, 0.2511], ["Ga", 0.7456, 0.25, 0.2511], ["Ga", 0.5044, 0.5, 0.2511], ["Ga", 0.7456, 0.75, 0.2511], ["P", 0.125, 0.375, 0.2093], ["As", 0.375, 0.125, 0.2093], ["P", 0.125, 0.875, 0.2093], ["As", 0.375, 0.625, 0.2093], ["P", 0.625, 0.375, 0.2093], ["As", 0.875, 0.125, 0.2093], ["P", 0.625, 0.875, 0.2093], ["As", 0.875, 0.625, 0.2093], ["Ga", 0.0044, 0.25, 0.1674], ["Ga", 0.2456, 0.0, 0.1674], ["Ga", 0.0044, 0.75, 0.1674], ["Ga", 0.2456, 0.5, 0.1674], ["Ga", 0.5044, 0.25, 0.1674], ["Ga", 0.7456, 0.0, 0.1674], ["Ga", 0.5044, 0.75, 0.1674], ["Ga", 0.7456, 0.5, 0.1674], ["P", 0.125, 0.125, 0.1256], ["As", 0.375, 0.375, 0.1256], ["P", 0.125, 0.625, 0.1256], ["As", 0.375, 0.875, 0.1256], ["P", 0.625, 0.125, 0.1256], ["As", 0.875, 0.375, 0.1256], ["P", 0.625, 0.625, 0.1256], ["As", 0.875, 0.875, 0.1256], ["Ga", 0.0067, 0.9987, 0.0823], ["Ga", 0.2447, 0.2498, 0.0839], ["Ga", 0.9999, 0.5069, 0.0835], ["Ga", 0.243, 0.7494, 0.0847], ["Ga", 0.5019, 0.0046, 0.0839], ["Ga", 0.7509, 0.2485, 0.0819], ["Ga", 0.5038, 0.5018, 0.0843], ["Ga", 0.747, 0.7479, 0.0837], ["P", 0.1278, 0.3838, 0.0443], ["As", 0.3724, 0.1295, 0.0406], ["P", 0.1221, 0.8643, 0.041], ["As", 0.3743, 0.6288, 0.0437], ["P", 0.6271, 0.383, 0.0425], ["As", 0.8941, 0.1322, 0.0384], ["P", 0.6223, 0.873, 0.0445], ["As", 0.8818, 0.6384, 0.0385], ["Ga", 0.0051, 0.2962, 0.9958], ["Ga", 0.2576, 0.9763, 0.0031], ["Ga", 0.0287, 0.7354, 0.9891], ["Ga", 0.2341, 0.5187, 0.0027], ["Ga", 0.5267, 0.2418, 0.0026], ["Ga", 0.7372, 0.0106, 0.008], ["Ga", 0.4768, 0.7762, 0.0034], ["Ga", 0.7658, 0.4923, 0.002], ["O", 0.8087, 0.6114, 0.5137], ["La", 0.5299, 0.9056, 0.5474], ["O", 0.8318, 0.1765, 0.9111], ["O", 0.627, 0.1206, 0.843], ["O", 0.8886, 0.0795, 0.7235], ["O", 0.6153, 0.7854, 0.6206], ["O", 0.5209, 0.4625, 0.8005], ["O", 0.3858, 0.3543, 0.4409], ["O", 0.3402, 0.8459, 0.4469], ["O", 0.3734, 0.481, 0.6349], ["O", 0.1233, 0.594, 0.6454], ["O", 0.8669, 0.1991, 0.5288], ["O", 0.5936, 0.1922, 0.5286], ["La", 0.9752, 0.0376, 0.9388], ["Sc", 0.5267, 0.7613, 0.7419], ["La", 0.6811, 0.5653, 0.8322], ["O", 0.5988, 0.3745, 0.6572], ["O", 0.0054, 0.7568, 0.5628], ["La", 0.1728, 0.4265, 0.6065], ["O", 0.205, 0.104, 0.7242], ["O", 0.0408, 0.9942, 0.8776], ["La", 0.0252, 0.7967, 0.8556], ["O", 0.3451, 0.1981, 0.7965], ["O", 0.9666, 0.8026, 0.9436], ["La", 0.4642, 0.8828, 0.6589], ["La", 0.1712, 0.5113, 0.9038], ["La", 0.7714, 0.0368, 0.4855], ["Sc", 0.7251, 0.7283, 0.6713], ["O", 0.6487, 0.2003, 0.7432], ["O", 0.5812, 0.9086, 0.9002], ["O", 0.7554, 0.9334, 0.5465], ["La", 0.1667, 0.0967, 0.8341], ["La", 0.3021, 0.5845, 0.6937], ["O", 0.087, 0.0217, 0.6272], ["La", 0.4421, 0.1286, 0.7385], ["O", 0.866, 0.3735, 0.9836], ["O", 0.4931, 0.1147, 0.6683], ["La", 0.9231, 0.0423, 0.5792], ["O", 0.9632, 0.6945, 0.7985], ["La", 0.6552, 0.4165, 0.7307], ["O", 0.8352, 0.9669, 0.8024], ["La", 0.4637, 0.1748, 0.4808], ["O", 0.1295, 0.4696, 0.7222], ["La", 0.7386, 0.7622, 0.9337], ["O", 0.7725, 0.5769, 0.6345], ["O", 0.3194, 0.1501, 0.8809], ["La", 0.2224, 0.8788, 0.7424], ["La", 0.3595, 0.5901, 0.821], ["O", 0.9772, 0.4984, 0.8722], ["La", 0.8277, 0.175, 0.7877], ["O", 0.8403, 0.1376, 0.634], ["La", 0.959, 0.5265, 0.6874], ["Sc", 0.4325, 0.3013, 0.6566], ["O", 0.6748, 0.8725, 0.7077], ["La", 0.7152, 0.0764, 0.6872], ["O", 0.586, 0.4831, 0.4699], ["O", 0.3595, 0.429, 0.8806], ["O", 0.355, 0.0359, 0.5222], ["O", 0.3589, 0.6893, 0.756], ["La", 0.0347, 0.1566, 0.6797], ["O", 0.1765, 0.0567, 0.9641], ["O", 0.9715, 0.4369, 0.4634], ["O", 0.7252, 0.5427, 0.9507], ["La", 0.9922, 0.4867, 0.8022], ["La", 0.5564, 0.5629, 0.6131], ["O", 0.0501, 0.809, 0.7104], ["La", 0.7989, 0.734, 0.5782], ["O", 0.8058, 0.6419, 0.7186], ["O", 0.7744, 0.9613, 0.9563], ["O", 0.7905, 0.4139, 0.791], ["O", 0.5605, 0.9839, 0.4726], ["O", 0.6688, 0.4335, 0.5732], ["La", 0.5111, 0.4918, 0.9285], ["O", 0.3064, 0.4458, 0.9599], ["O", 0.0121, 0.3467, 0.6402], ["La", 0.7167, 0.3523, 0.5143], ["O", 0.0673, 0.2881, 0.9439], ["La", 0.8458, 0.3805, 0.9122], ["O", 0.2837, 0.7899, 0.6739], ["O", 0.1257, 0.6433, 0.4442], ["O", 0.8683, 0.8147, 0.6407], ["O", 0.0312, 0.2448, 0.7966], ["La", 0.0828, 0.8012, 0.6398], ["La", 0.2095, 0.3139, 0.7586], ["La", 0.4032, 0.8056, 0.9086], ["O", 0.537, 0.6611, 0.6892], ["O", 0.5067, 0.651, 0.8738], ["O", 0.1049, 0.0918, 0.5415], ["O", 0.4377, 0.9202, 0.7354], ["La", 0.0174, 0.6067, 0.5108], ["O", 0.6187, 0.7388, 0.7917], ["La", 0.1926, 0.9875, 0.4851], ["O", 0.688, 0.2151, 0.4538], ["La", 0.6409, 0.1084, 0.918], ["O", 0.1281, 0.6122, 0.9725], ["O", 0.287, 0.2536, 0.621], ["La", 0.6662, 0.9049, 0.8341], ["La", 0.7885, 0.3507, 0.6267], ["O", 0.6272, 0.1194, 0.9909], ["O", 0.1983, 0.4645, 0.8116], ["O", 0.3902, 0.3352, 0.7133], ["La", 0.0475, 0.2666, 0.4989], ["O", 0.2288, 0.6931, 0.8772], ["O", 0.8454, 0.8818, 0.4374], ["La", 0.2629, 0.0786, 0.589], ["O", 0.9964, 0.0508, 0.4644], ["O", 0.7882, 0.7578, 0.8685], ["La", 0.8789, 0.8256, 0.7495], ["O", 0.5244, 0.7032, 0.9563], ["Sc", 0.6419, 0.6396, 0.493], ["La", 0.4773, 0.281, 0.8435], ["O", 0.2217, 0.1856, 0.4629], ["O", 0.4978, 0.271, 0.948], ["O", 0.0904, 0.4357, 0.5409], ["O", 0.617, 0.7573, 0.4492], ["O", 0.6487, 0.4055, 0.881], ["O", 0.3696, 0.8794, 0.9776], ["O", 0.5707, 0.7019, 0.5424], ["La", 0.282, 0.2279, 0.941], ["O", 0.1639, 0.9057, 0.8092], ["O", 0.3898, 0.9191, 0.5965], ["O", 0.8268, 0.3619, 0.6977]]}, "definitions": "The barrier for holes is the channel's valence edge less the insulator's, and that for electrons is the insulator's conduction edge less the channel's. By our own rule, the glass's valence edge passes over one filled level for every 20 anions, which in oxides usually puts it 0.2 to 0.7 eV under the highest, and with nitrogen can put it further. Its conduction edge passes over up to as many empty levels that are spread over fewer than ten atoms.", "run_times": ["r²SCAN and HSE06 on the channel's crystal in our DFT code (8 atoms): 49 s on 16 vCPUs (AMD EPYC).", "melt, quench and vibrations of the glass with PET-MAD, 6 runs (95 atoms): 1,626 to 1,825 s each on 4 vCPUs (AMD EPYC).", "r²SCAN relaxation of the glass in our DFT code, 6 runs (95 atoms): 167 to 710 s each on 16 vCPUs (AMD EPYC, Intel Xeon).", "levels of the glass in our DFT code, once with HSE06 and twice with dielectric-dependent PBE0, 6 runs (95 atoms): 281 to 521 s each on 16 vCPUs (AMD EPYC).", "melt and quench of the insulator on the channel with PET-MAD, 10 runs (210 atoms): 858 to 1,467 s each on 16 vCPUs (AMD EPYC).", "r²SCAN relaxation of the stack in our DFT code, 10 runs (210 atoms): 253 to 633 s each on 16 vCPUs (AMD EPYC, Intel Xeon)."]}